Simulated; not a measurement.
{"formula": "AgVO2(SeO3)", "space_group": "Pbcm", "property": "relaxed structure and formation energy", "method": {"name": "r²SCAN", "program": "dft", "known_error": "On oxides and halides in our tests, it missed measured formation enthalpies by 0.07 eV per atom and volumes by 1% on average. Its competing phases and elements may have used any of our builds. Put on one zero, their energies agreed within 0.13 meV per atom in nine of ten, but about one magnetic run in fifty ended in another state."}, "notes": ["A learned potential took the relaxation's first steps, and DFT finished it. No distortion of lower symmetry was looked for, except any that an order of spins or orbitals brings, so the crystal may be unstable against one.", "The hull is built from a list of measured and predicted phases of these elements, in the same method. Most of those were relaxed by a learned potential and then loosely by DFT, which in a few left the potential's cell as it was.", "In our tests the cohesive energies of 22 transition metals missed by 0.4 eV per atom on average, and a compound carries its elements' errors in proportion.", "A label such as O1 counts that element's sites, in the structure's order.", "The formation energy is relative to fcc Ag, bcc V, trigonal Se and O₂ molecules.", "Our list of phases has no other structure of this formula, so none was compared.", "r²SCAN puts Cu's and Ag's filled d levels too high, so such a compound's gap is typically 0.8 to 1.5 eV too narrow, and can close."], "structure": {"cell": {"a": 4.145, "b": 20.187, "c": 5.22}, "sites": [["Ag", "4d", 0.1274, 0.0171, 0.25], ["V", "4d", 0.0517, 0.6927, 0.25], ["Se", "4d", 0.3077, 0.3791, 0.25], ["O", "4c", 0.0403, 0.25, 0], ["O", "4d", 0.3882, 0.4607, 0.25], ["O", "4d", 0.4358, 0.6876, 0.25], ["O", "8e", 0.0384, 0.1196, 0.0046]], "relaxed_in": "r²SCAN", "before_relaxation": {"source": "a calculated one from the Materials Project", "space_group": "Pbcm", "cell": {"a": 4.078, "b": 20.239, "c": 5.236}, "sites": [["Ag", "4d", 0.128, 0.0182, 0.25], ["V", "4d", 0.0632, 0.6923, 0.25], ["Se", "4d", 0.3008, 0.3783, 0.25], ["O", "4c", 0.0252, 0.25, 0], ["O", "4d", 0.387, 0.4598, 0.25], ["O", "4d", 0.4594, 0.6867, 0.25], ["O", "8e", 0.0245, 0.1195, 0.0041]]}}, "values": {"formation_energy_eV_per_atom": -1.45, "energy_above_hull_meV_per_atom": 0, "cohesive_energy_eV_per_atom": 4.48, "band_gap_eV": 0.75, "gap_is_direct": true, "least_direct_gap_eV": 0.75, "density_g_per_cm3": 4.83, "volume_Å3_per_atom": 13.65, "magnetic_order": "none", "dimensions_of_bonding": 3, "is_polar": false, "nearest_neighbours_Å": {"V–O": 1.6, "Se–O": 1.68, "Ag–O": 2.31}, "neighbours": {"Ag": "6 O (4 at 2.31 to 2.46 and 2 at 2.86 Å) and 2 Ag at 2.90 Å [2 more O at 3.14 Å]", "V": "5 O (1 at 1.60, 2 at 1.79 and 2 at 1.99 Å) [VO₅ square pyramid; 1 more O at 2.55 Å]", "Se": "3 O (1 at 1.68 and 2 at 1.74 Å) [SeO₃ trigonal pyramid]", "O1": "2 V at 1.79 Å (155° apart)", "O2": "1 Se at 1.68 Å and 4 Ag (1 at 2.31, 1 at 2.42 and 2 at 2.86 Å)", "O3": "1 V at 1.60 Å", "O4": "1 Se at 1.74 Å, 1 V at 1.99 Å (Se–O–V 127°) and 1 Ag at 2.46 Å"}, "shortest_distances_of_other_pairs_Å": {"V–V": 3.49, "Ag–V": 3.62}, "lowest_mixture_of_other_formulas": [{"formula": "V2O3(SeO3)2", "space_group": "P2_1/c", "share_of_atoms": 0.464, "formation_energy_eV_per_atom": -1.676, "structure_is_from": "the Materials Project"}, {"formula": "Ag2SeO3", "space_group": "P2_1/c", "share_of_atoms": 0.321, "formation_energy_eV_per_atom": -0.561, "structure_is_from": "the Materials Project"}, {"formula": "AgV3O8", "space_group": "P2_1/m", "share_of_atoms": 0.214, "formation_energy_eV_per_atom": -2.23, "structure_is_from": "the Materials Project"}], "energy_above_that_mixture_meV_per_atom": -14}, "notes_on_the_results": {"notes": ["Through its 6 O, Ag shares edges with 4 Ag, 1 V and 2 Se, and corners with 4 Ag (Ag–O–Ag 122 to 132°) and 2 Se. Through its 5 O, V shares an edge with 1 Ag, and corners with 2 V (V–O–V 155°) and 2 Se. Through its 3 O, Se shares edges with 2 Ag, and corners with 2 Ag and 2 V.", "The relaxed crystal is itself among the listed phases, one from the Materials Project, and the Materials Project or the COD lists a sample in its space group.", "No lower state came from starting with parallel or opposed spins.", "The band gap is direct, at Γ. The valence bands are as high at a point near k = (0, 0, 0.14), to within 0.01 eV. Here k is in the reciprocal axes of the conventional cell."]}, "run_times": {"relaxation_and_ground_state": ["The learned potential PET-OMat, first guess at the structure, which DFT may not use (32 atoms): 18 s on 4 vCPUs (AMD EPYC).", "r²SCAN single point, 2 runs (32 atoms): 31 s (30 k-points, light settings) and 32 s (24 k-points, spin-polarised) on 4 vCPUs.", "r²SCAN single point, 4 runs (32 atoms): from 10 s (30 k-points, spin-polarised, light settings) to 13 s (128 k-points) on 16 vCPUs (AMD EPYC), summing to 47 s.", "r²SCAN relaxation (32 atoms, 40 k-points, 8 steps): 23 s on 16 vCPUs (AMD EPYC).", "r²SCAN single point with band energies, 2 runs (32 atoms, 48 k-points): 8 s (bands at 11 k-points) and 20 s (bands at 82 k-points) on 16 vCPUs (AMD EPYC).", "Together these used 32 vCPU-minutes."]}}